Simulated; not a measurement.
{"material": "amorphous SiO₂/largely crystalline HfO₂ with an oxide layer of 75% Be and 25% Mg", "family": "dipole layers between amorphous silica and largely crystalline hafnia", "design": {"dopant": "Be", "codopant": "Mg", "share": 25}, "added_cations_1e14_per_cm2": {"Be": 5.44, "Mg": 1.81}, "method": "Learned potentials made this structure. NEP89 quenched the two films, and PET-MAD relaxed them, and then, with every mass set to 25 u, melted the middle of the stack at 5000 K, held it at 3200 K for 4.5 ps, cooled it to 1400 K in 9 ps and then to 100 K, and relaxed it. r²SCAN at 500 eV (PAW, Γ point, dipole correction) then relaxed it for up to 12 steps, towards 0.12 eV/Å. Atoms tagged 0 stayed where the potentials put them, and those tagged 2 moved as one body. The undoped stacks' and crystalline oxides' values were calculated beforehand in the DFT code, with the same PAW files. A threshold shift is the vacuum step of a blank, which is the same stack with a layer of HfO₂, less this stack's.", "check_against_measurements": "This method missed its check: for six elements, differences between mean shifts were 0.32 V off, where 0.25 was allowed and predicting no change gives 0.44. That supports a large change's direction, and not its size. The other quantities are unchecked. No measured shift was compared for Be.", "limits": "There is no silicon channel, gate metal or fixed charge, and the layer was put at the interface by hand. The potentials have no explicit long-range electrostatics. PET-MAD's energies favour large dipoles more than r²SCAN's do, so it probably exaggerates differences between layers. The slab's free faces can set its gap. The melt's height is fixed by an assumed volume for each oxide, which the added thickness mostly repeats.", "note": "This is one small glass. Its step scatters from glass to glass by 0.6 to 1.2 V, depending on the layer, so only the mean of many is a prediction. A state's shares are as the DFT code divides it among the atoms, and another division would give other shares.", "zero_of_the_shifts": "The blank only adds HfO₂ to HfO₂, which should shift nothing, yet its vacuum step lies 0.26 ± 0.05 V from that of the stack with no layer, for an unknown cause. So the zero of these shifts is unsure by about that much, and those from the blank were mostly more negative than the measured ones.", "threshold_shift_of_all_cells_V": {"mean": 0.016, "standard_error": 0.08, "cells": 127, "mean_from_the_stack_with_no_layer": 0.277}, "r2SCAN": {"vacuum_step_hafnia_less_silica_eV": -1.067, "slab_gap_eV": 4.4, "highest_filled_state_shares": {"Si": 0.02, "O": 0.94, "Hf": 0.02, "Be": 0.02, "Mg": 0.0}, "lowest_empty_state_shares": {"Si": 0.0, "O": 0.39, "Hf": 0.6, "Be": 0.0, "Mg": 0.0}, "threshold_shift_V": -0.174, "largest_force_left_eV_per_angstrom": 0.063, "dopants": {"Be": {"effective_coordination_number": 3.16, "oxygen_bond_angstrom": 1.597, "share_of_its_oxygens_on_Si": 0.67, "share_of_its_oxygens_on_Hf": 0.5}, "Mg": {"effective_coordination_number": 5.08, "oxygen_bond_angstrom": 2.115, "share_of_its_oxygens_on_Si": 0.64, "share_of_its_oxygens_on_Hf": 0.55}}, "Si_O_Si_bridges": 39, "oxygens_on_one_Si": 18, "O_O_bonds": 0}, "structure_from_the_learned_potentials": {"cell_angstrom": [10.5, 10.5, 28.0], "elements": "Si Si O O O O Si Si O Si Si Si O O Si O O O O O Si Si Si O Si Si O O Si Si O Si O O O O O Si Si O O O O O O O O O O O Si O Si O O O Si O O O Si O O O O O O O O Si Si O O O O O Hf Hf Hf O O O Hf O O O O O Hf O Hf O Hf O O O O Hf O O Hf O Hf Hf Hf O O Hf Hf O Hf O O O O O Hf O O O O O Hf Hf Hf O Hf O Hf O O O O O O Hf O O O O O Hf O Hf O Be Be O Mg O Be O O Be O Mg Be O Be O", "tags": "1110111010001000001010101001111100010000111001100100101001011110011001011121111112121222212121211222122211121122221211122121211222111122222211211111111111111111", "positions_angstrom": [[0.32, 0.535, 11.233], [8.206, 0.983, 9.388], [2.041, 5.834, 9.792], [2.651, 1.291, 7.363], [3.435, 8.773, 11.152], [9.468, 8.004, 14.505], [4.025, 7.893, 12.37], [8.625, 1.405, 6.254], [8.469, 3.41, 16.808], [2.862, 2.906, 7.294], [1.826, 6.92, 8.646], [10.411, 3.842, 6.204], [5.072, 4.077, 13.998], [6.499, 3.457, 7.527], [7.624, 4.631, 7.571], [4.256, 3.054, 6.372], [7.015, 5.874, 6.747], [8.949, 10.359, 5.831], [1.7, 0.254, 10.411], [7.37, 8.236, 5.705], [8.368, 9.102, 14.225], [3.783, 0.12, 7.401], [2.469, 4.28, 9.999], [3.461, 9.398, 6.37], [7.136, 7.588, 11.775], [7.291, 8.768, 8.912], [8.755, 1.414, 7.897], [5.27, 6.528, 14.765], [0.171, 3.667, 11.561], [7.829, 4.852, 10.759], [5.736, 4.654, 16.604], [8.605, 3.963, 15.27], [2.096, 7.242, 5.5], [6.136, 8.044, 8.022], [7.091, 1.838, 5.768], [0.979, 4.624, 12.666], [9.135, 4.276, 7.117], [0.604, 6.722, 5.988], [6.324, 7.329, 6.558], [3.176, 3.6, 8.752], [0.172, 2.092, 12.047], [7.616, 8.711, 12.798], [7.513, 2.13, 10.221], [7.843, 4.937, 9.135], [9.776, 2.42, 5.622], [7.464, 8.067, 10.294], [1.588, 8.378, 9.338], [1.421, 3.504, 6.787], [3.222, 7.095, 7.823], [9.19, 4.124, 11.274], [3.409, 7.758, 6.345], [8.639, 8.682, 7.952], [4.81, 5.079, 15.314], [4.869, 7.239, 5.836], [3.215, 6.516, 12.646], [10.0, 7.893, 5.723], [8.78, 8.806, 6.304], [0.417, 10.328, 12.665], [7.026, 10.352, 9.159], [7.892, 6.164, 11.751], [6.087, 2.708, 13.988], [6.422, 4.191, 11.225], [1.043, 3.55, 10.216], [5.224, 0.85, 7.176], [3.758, 9.966, 8.862], [0.623, 5.869, 15.11], [3.296, 4.345, 11.385], [0.204, 5.249, 5.367], [0.657, 6.54, 7.605], [2.629, 9.485, 9.946], [5.748, 2.313, 6.655], [9.541, 0.44, 10.248], [1.572, 1.826, 15.046], [0.846, 9.364, 19.038], [7.844, 2.353, 22.628], [7.776, 0.781, 17.112], [7.355, 9.226, 17.452], [4.929, 4.134, 18.452], [4.617, 7.473, 18.554], [5.496, 10.238, 16.739], [8.836, 2.332, 18.927], [2.594, 5.857, 22.621], [9.911, 7.481, 18.52], [10.285, 2.356, 22.57], [4.223, 8.825, 13.65], [7.846, 5.851, 22.622], [2.587, 9.356, 22.625], [10.239, 7.608, 20.614], [8.99, 7.605, 22.2], [3.425, 7.974, 16.609], [6.403, 9.352, 21.1], [0.888, 2.199, 18.908], [8.991, 0.602, 22.202], [0.85, 5.831, 18.896], [7.516, 4.099, 20.811], [3.538, 9.286, 18.823], [6.083, 9.421, 19.034], [3.737, 0.604, 22.2], [4.99, 0.603, 20.616], [7.519, 0.6, 20.814], [9.846, 0.605, 18.602], [4.99, 7.602, 20.613], [3.738, 7.606, 22.197], [3.74, 4.105, 22.202], [0.01, 1.28, 14.05], [10.0, 3.439, 14.504], [0.946, 4.006, 17.055], [1.154, 5.858, 21.094], [5.045, 8.414, 15.407], [6.05, 5.846, 19.013], [6.404, 5.852, 21.099], [7.518, 7.604, 20.812], [4.99, 4.103, 20.617], [10.241, 0.604, 20.615], [3.252, 4.975, 15.681], [10.286, 5.857, 22.567], [1.848, 5.837, 16.882], [8.841, 9.382, 18.843], [3.106, 0.476, 17.024], [2.268, 7.608, 20.806], [2.269, 0.607, 20.809], [0.528, 0.415, 16.974], [6.403, 2.35, 21.1], [4.628, 0.54, 18.418], [1.151, 9.357, 21.095], [0.848, 7.652, 17.058], [1.873, 2.106, 17.033], [10.282, 9.357, 22.57], [1.154, 2.356, 21.097], [2.592, 2.356, 22.626], [8.541, 5.57, 15.399], [8.56, 7.682, 17.065], [8.842, 5.669, 18.524], [6.177, 2.396, 18.704], [5.028, 9.352, 22.568], [8.991, 4.101, 22.198], [5.034, 2.352, 22.574], [5.036, 5.856, 22.573], [7.839, 9.353, 22.633], [2.268, 4.106, 20.811], [3.623, 2.61, 18.123], [9.96, 4.044, 18.513], [10.24, 4.102, 20.612], [2.002, 9.334, 17.421], [5.971, 2.031, 12.559], [7.668, 2.256, 17.857], [6.506, 0.769, 16.059], [5.995, 7.596, 17.12], [4.998, 5.112, 12.224], [7.057, 9.148, 15.245], [9.705, 6.642, 15.104], [7.545, 3.39, 14.207], [3.535, 5.766, 18.269], [0.494, 4.646, 14.226], [8.934, 0.134, 14.397], [7.383, 6.014, 17.153], [2.398, 5.3, 12.311], [5.516, 7.214, 11.915], [6.558, 2.6, 11.29], [5.807, 1.79, 15.246]]}, "structure_after_r2SCAN": {"cell_angstrom": [10.5, 10.5, 28.0], "elements": "Si Si O O O O Si Si O Si Si Si O O Si O O O O O Si Si Si O Si Si O O Si Si O Si O O O O O Si Si O O O O O O O O O O O Si O Si O O O Si O O O Si O O O O O O O O Si Si O O O O O Hf Hf Hf O O O Hf O O O O O Hf O Hf O Hf O O O O Hf O O Hf O Hf Hf Hf O O Hf Hf O Hf O O O O O Hf O O O O O Hf Hf Hf O Hf O Hf O O O O O O Hf O O O O O Hf O Hf O Be Be O Mg O Be O O Be O Mg Be O Be O", "tags": "1110111010001000001010101001111100010000111001100100101001011110011001011121111112121222212121211222122211121122221211122121211222111122222211211111111111111111", "positions_angstrom": [[0.294, 0.375, 11.109], [8.238, 0.932, 9.354], [2.017, 5.789, 9.755], [2.651, 1.291, 7.363], [3.437, 8.738, 11.159], [9.112, 7.273, 14.374], [3.852, 7.68, 12.306], [8.625, 1.405, 6.254], [8.239, 2.571, 16.71], [2.862, 2.906, 7.294], [1.826, 6.92, 8.646], [10.411, 3.842, 6.204], [4.856, 3.188, 13.944], [6.499, 3.457, 7.527], [7.624, 4.631, 7.571], [4.256, 3.054, 6.372], [7.015, 5.874, 6.747], [8.949, 10.359, 5.831], [1.736, 0.229, 10.39], [7.37, 8.236, 5.705], [8.194, 8.534, 14.164], [3.783, 0.12, 7.401], [2.44, 4.247, 10.015], [3.461, 9.398, 6.37], [6.918, 7.36, 11.667], [7.291, 8.768, 8.912], [8.755, 1.414, 7.897], [4.938, 5.651, 14.506], [0.111, 3.458, 11.542], [7.755, 4.636, 10.738], [5.384, 3.805, 16.521], [8.332, 3.216, 15.197], [2.096, 7.242, 5.5], [6.136, 8.044, 8.022], [7.091, 1.838, 5.768], [0.861, 4.329, 12.745], [9.135, 4.276, 7.117], [0.604, 6.722, 5.988], [6.324, 7.329, 6.558], [3.176, 3.6, 8.752], [0.099, 1.861, 11.954], [7.358, 8.424, 12.764], [7.629, 2.1, 10.214], [7.843, 4.937, 9.135], [9.776, 2.42, 5.622], [7.334, 8.001, 10.274], [1.588, 8.368, 9.339], [1.421, 3.504, 6.787], [3.222, 7.095, 7.823], [9.151, 3.996, 11.283], [3.409, 7.758, 6.345], [8.639, 8.682, 7.952], [4.509, 4.208, 15.196], [4.869, 7.239, 5.836], [2.808, 6.498, 12.594], [10.0, 7.893, 5.723], [8.78, 8.806, 6.304], [0.238, 10.011, 12.447], [7.026, 10.352, 9.159], [7.718, 5.977, 11.672], [5.908, 1.854, 13.812], [6.377, 3.922, 11.266], [1.026, 3.475, 10.221], [5.224, 0.85, 7.176], [3.758, 9.966, 8.862], [0.166, 5.216, 15.298], [3.216, 4.281, 11.44], [0.204, 5.249, 5.367], [0.657, 6.54, 7.605], [2.653, 9.454, 9.944], [5.748, 2.313, 6.655], [9.564, 0.276, 10.083], [1.268, 1.03, 15.025], [0.553, 8.467, 18.997], [7.525, 1.41, 22.568], [7.575, -0.165, 17.11], [7.158, 8.306, 17.383], [4.616, 3.258, 18.388], [4.412, 6.61, 18.46], [5.254, 9.326, 16.682], [8.522, 1.436, 18.867], [2.276, 4.915, 22.562], [9.71, 6.57, 18.474], [9.967, 1.413, 22.511], [4.196, 8.419, 13.688], [7.527, 4.909, 22.563], [2.269, 8.414, 22.565], [9.921, 6.666, 20.554], [8.672, 6.662, 22.141], [3.278, 7.185, 16.525], [6.085, 8.41, 21.04], [0.562, 1.292, 18.86], [8.673, -0.341, 22.143], [0.56, 4.88, 18.858], [7.198, 3.157, 20.751], [3.287, 8.385, 18.792], [5.821, 8.436, 18.946], [3.419, -0.339, 22.141], [4.671, -0.34, 20.556], [7.2, -0.342, 20.755], [9.538, -0.31, 18.54], [4.672, 6.659, 20.554], [3.419, 6.663, 22.138], [3.422, 3.162, 22.142], [-0.25, 0.807, 13.914], [9.777, 2.893, 14.403], [0.659, 3.096, 17.003], [0.836, 4.915, 21.035], [4.819, 7.579, 15.342], [5.783, 4.948, 18.933], [6.085, 4.909, 21.04], [7.199, 6.661, 20.753], [4.671, 3.16, 20.558], [9.923, -0.339, 20.555], [2.93, 4.194, 15.518], [9.968, 4.914, 22.508], [1.553, 4.914, 16.843], [8.571, 8.402, 18.797], [2.882, -0.367, 17.01], [1.949, 6.665, 20.746], [1.95, -0.336, 20.749], [0.306, -0.493, 16.981], [6.084, 1.407, 21.041], [4.411, -0.355, 18.342], [0.833, 8.415, 21.036], [0.743, 6.763, 17.149], [1.583, 1.212, 17.015], [9.963, 8.415, 22.51], [0.836, 1.413, 21.038], [2.274, 1.414, 22.566], [8.08, 4.796, 15.34], [8.5, 6.8, 16.841], [8.573, 4.802, 18.445], [5.867, 1.441, 18.596], [4.71, 8.41, 22.508], [8.672, 3.158, 22.138], [4.716, 1.41, 22.514], [4.718, 4.914, 22.514], [7.521, 8.41, 22.573], [1.95, 3.163, 20.751], [3.298, 1.805, 18.066], [9.652, 3.131, 18.444], [9.922, 3.159, 20.552], [1.776, 8.479, 17.418], [5.871, 1.476, 12.267], [7.37, 1.297, 17.801], [6.337, -0.337, 15.769], [5.839, 6.678, 16.977], [4.991, 4.775, 12.403], [6.89, 8.58, 15.225], [9.168, 6.072, 15.365], [7.363, 2.529, 14.12], [3.286, 4.912, 18.176], [0.176, 4.186, 14.211], [8.851, -0.491, 14.394], [7.094, 5.075, 17.12], [2.229, 5.144, 12.382], [5.304, 6.923, 11.817], [6.533, 2.341, 11.229], [5.703, 0.744, 14.927]]}, "run_times": ["melt and quench of 2 cells with the learned potential PET-MAD, 64 runs (160 atoms): 1,995 to 9,053 s each on 4 vCPUs (AMD EPYC, Intel Xeon).", "r²SCAN relaxation, 128 runs (160 atoms): 138 to 1,126 s each on 16 vCPUs (AMD EPYC, Intel Xeon).", "HSE06 single point, 4 runs (160 atoms): 583 to 738 s each on 16 vCPUs (Intel Xeon)."]}